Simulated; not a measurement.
{"formula": "SmCdGa", "space_group": "P-62m", "property": "shifts of the vibrations at Γ with pressure", "method": {"name": "harmonic modes at Γ, from force constants by perturbation theory in r²SCAN, in cells with 2% less and more volume, with the shape and atoms relaxed", "program": "Our DFT code, with our own scripts for the modes and their slopes", "known_error": "In our only test on a metal, Sb, the slope was nearly twice the measured one, while in 14 insulators without moments, half of 62 measured slopes, all under 10 cm⁻¹ per GPa, were met within 0.4."}, "notes": ["A Grüneisen parameter is −d ln ν/d ln V, and a slope is that times the frequency over the bulk modulus, both at zero pressure and 0 K.", "In our tests, two codes' Grüneisen parameters differed by up to 0.15 for lines above 170 cm⁻¹, and mostly by up to 0.4 for those from 90 to 150, and none under 90 was compared. For a line near 90 cm⁻¹ that pressure softens fast, they were −5.9 and −4.4.", "In our tests on 20 non-magnetic metals in r²SCAN, 1.5 times the k-points along each axis changed the highest line's Grüneisen parameter by 3% or less in 18, and by 10 and 14% in the other two.", "The k-points can move a metal's low modes far: in our tests a denser mesh raised one by half in one metal, and made a large imaginary one real in another.", "Our tests of these vibrations against measurement had no crystal with a partly filled 4f shell in the core.", "The remaining notes are on the crystal's structure and ground state.", "Sm is calculated as trivalent, with its 4f electrons held in the core, so their moment and levels are left out. Its PAW file is pslibrary's, regenerated with an added f projector that was set by agreement with VASP."], "caution": "Some of these results are doubtful; see the notes after them.", "structure": {"cell": {"a": 7.317, "c": 4.44}, "sites": [["Sm", "3f", 0.4217, 0, 0], ["Cd", "3g", 0.7521, 0, 0.5], ["Ga", "1a", 0, 0, 0], ["Ga", "2d", "1/3", "2/3", 0.5]], "relaxed_in": "r²SCAN", "starting_structure": "a calculated one from the Materials Project"}, "values": {"highest_mode_slope_cm-1_per_GPa": 3.7, "highest_mode_gruneisen_parameter": 1.56, "least_gruneisen_parameter_of_modes_from_50_cm-1": 1.4, "modes": [{"frequency_cm-1": 83, "symmetry": "A1′", "allowed_in": "Raman", "gruneisen_parameter": 1.9, "slope_cm-1_per_GPa": 2.2, "kinetic_energy_and_motion": "Sm 88%"}, {"frequency_cm-1": 86, "symmetry": "E″", "allowed_in": "Raman", "gruneisen_parameter": 2.0, "slope_cm-1_per_GPa": 2.4, "kinetic_energy_and_motion": "Cd 64%, Sm 36%"}, {"frequency_cm-1": 88, "symmetry": "A2″", "allowed_in": "infrared", "gruneisen_parameter": 1.6, "slope_cm-1_per_GPa": 2.0, "kinetic_energy_and_motion": "Cd 44%, Ga 36%, Sm 20%"}, {"frequency_cm-1": 88, "symmetry": "A2′", "allowed_in": "neither Raman nor infrared", "gruneisen_parameter": 1.6, "slope_cm-1_per_GPa": 2.0, "kinetic_energy_and_motion": "Cd 85%, Sm 15%"}, {"frequency_cm-1": 90, "symmetry": "E′", "allowed_in": "Raman and infrared", "gruneisen_parameter": 1.7, "slope_cm-1_per_GPa": 2.1, "kinetic_energy_and_motion": "Cd 67%, Ga 19%"}, {"frequency_cm-1": 92, "symmetry": "E′", "allowed_in": "Raman and infrared", "gruneisen_parameter": 1.4, "slope_cm-1_per_GPa": 1.8, "kinetic_energy_and_motion": "Sm 59%, Cd 27%"}, {"frequency_cm-1": 97, "symmetry": "E″", "allowed_in": "Raman", "gruneisen_parameter": 1.9, "slope_cm-1_per_GPa": 2.6, "kinetic_energy_and_motion": "Sm 64%, Cd 36%"}, {"frequency_cm-1": 113, "symmetry": "E′", "allowed_in": "Raman and infrared", "gruneisen_parameter": 1.7, "slope_cm-1_per_GPa": 2.7, "kinetic_energy_and_motion": "Sm 47%, Cd 39%"}, {"frequency_cm-1": 128, "symmetry": "A1″", "allowed_in": "neither Raman nor infrared", "gruneisen_parameter": 1.8, "slope_cm-1_per_GPa": 3.3, "kinetic_energy_and_motion": "Ga 100%"}, {"frequency_cm-1": 132, "symmetry": "A1′", "allowed_in": "Raman", "gruneisen_parameter": 2.0, "slope_cm-1_per_GPa": 3.8, "kinetic_energy_and_motion": "Cd 88%"}, {"frequency_cm-1": 133, "symmetry": "A2′", "allowed_in": "neither Raman nor infrared", "gruneisen_parameter": 1.5, "slope_cm-1_per_GPa": 2.8, "kinetic_energy_and_motion": "Sm 85%, Cd 15%"}, {"frequency_cm-1": 139, "symmetry": "A2″", "allowed_in": "infrared", "gruneisen_parameter": 2.1, "slope_cm-1_per_GPa": 4.0, "kinetic_energy_and_motion": "Ga 66%, Sm 34%"}, {"frequency_cm-1": 147, "symmetry": "E′", "allowed_in": "Raman and infrared", "gruneisen_parameter": 1.8, "slope_cm-1_per_GPa": 3.8, "kinetic_energy_and_motion": "Ga 76%, Sm 19%"}, {"frequency_cm-1": 157, "symmetry": "A2″", "allowed_in": "infrared", "gruneisen_parameter": 2.2, "slope_cm-1_per_GPa": 4.8, "kinetic_energy_and_motion": "Ga 78%, Cd 21%"}, {"frequency_cm-1": 167, "symmetry": "E′", "allowed_in": "Raman and infrared", "gruneisen_parameter": 1.8, "slope_cm-1_per_GPa": 4.2, "kinetic_energy_and_motion": "Ga 71%, Sm 15%"}, {"frequency_cm-1": 170, "symmetry": "E′", "allowed_in": "Raman and infrared", "gruneisen_parameter": 1.56, "slope_cm-1_per_GPa": 3.7, "kinetic_energy_and_motion": "Ga 84%, Cd 16%"}], "bulk_modulus_GPa": 71, "percent_change_of_axes_for_1_percent_of_volume": {"a": 0.34, "c": 0.32}}, "ground_state": {"method": "r²SCAN", "program": "our DFT code", "energy_above_hull_meV_per_atom": 0, "magnetic_order_without_4f_moments": "none"}, "notes_on_the_results": {"notes": ["If it's really a metal, free electrons largely hide the infrared lines.", "A separate calculation of its harmonic spectrum, by frozen waves, found no imaginary mode at its own wavevectors.", "The remaining notes are on the crystal's structure and ground state.", "Only estimates put some other structures of this formula higher, so one may still be lower. They rest partly on a stored DFT result in VASP's r²SCAN, shifted by a fit to the scale of our DFT code's r²SCAN, and partly on a structure that a learned potential relaxed, and DFT didn't."]}, "run_times": {"this_property": ["Our DFT code, r²SCAN relaxation in a fixed cell, 5 runs (9 atoms, 539 k-points): from 15 s (1 step) to 24 s (2 steps) on 16 vCPUs (Intel Xeon), summing to 1.7 min.", "Our DFT code, r²SCAN DFPT Γ-point phonons with their ground state, 3 runs (9 atoms, 539 k-points): 7.1 to 22 min each on 16 vCPUs, summing to 47 min.", "Together these used 13 vCPU-hours."]}}